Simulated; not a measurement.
{"film": "amorphous In₂O₃", "defect": "one H in an oxygen vacancy", "method": "Plane-wave PAW DFT in VASP 6.6.1, with the potentials In_d, Ga_d_GW, Zn, O and H, at 450 eV, in a periodic amorphous cell of about 72 metal atoms, made self-consistent at the one k-point (¼, ¼, ¼). Each run begins with a rough one in PBEsol, which in a charged cell gives a BRMIX warning, as it starts from neutral atoms. Every run is a single point at a structure that r²SCAN relaxed in our DFT code, in a cell that a learned potential had quenched. A defect's structure is a minimum from a search about one site. It needn't be the lowest there, nor its charge the stable one. The cell has one defect for about 100 O, and a uniform background cancels any charge. Its O are matched to the perfect film's by the least movement, which also names any vacant site, and a distance from the defect is from the nearest of that site and its H. r²SCAN and LAK are meta-GGAs, and HSE06 is a screened hybrid. A shift is a core electron's binding energy, as XPS sees it, less its element's mean in the perfect cell. An initial-state shift has no hole, and is that of the depth of r²SCAN's 1s level, for the metals too. A shift with the hole comes from the cost in total energy of taking an electron from one atom's O 1s, In 3d, Ga 2p or Zn 2p shell and out of the cell, while the valence electrons relax, without spin, and the atoms and the other core electrons are held. That cost less the 1s level's depth is set against its mean over eight O, or two atoms of that metal, drawn at random from the perfect cell, and the difference is added to the initial-state shift. A defect's cell is aligned with the perfect one on the levels of the half of the atoms that lie furthest from the defect. The atoms described are any hydroxyl's O, the nearest metal to any H on metal and, where electrons are trapped, the nearby metal or pair of metals whose spheres gain most s electrons in r²SCAN. Beside an H, those must also match the metals that hold the electrons in our DFT code. If that leaves no O or no metal, the most changed one is added, which is that within 4 Å whose 1s level the defect moves most, up or down. In, Ga and Zn count as bonded to O within 2.65, 2.35 and 2.5 Å, and to H within 2.45, 2.2 and 2.25, and H to O within 1.3.", "film's_making": "The film is modelled by 7 cubic, periodic and stoichiometric cells of 180 atoms, with no surface and no hydrogen of their own. A learned potential cooled each from a melt, at 30 K/ps from 1,900 to 700 K, at no pressure. Most compositions were cooled more slowly, but those like this one then tend to crystallise. 5 more of this film's cells were dropped for beginning to crystallise. r²SCAN relaxed the cells to zero pressure, though a cube keeps a shear stress of about 1 GPa, and aged them: it put a vacancy (neutral, and +2) or a proton at each O, or a hydride beside each metal atom, relaxed, undid that and relaxed again, and kept any form that was over 0.04 eV lower with no O–O or metal–metal bond. A wider search can still find lower ones. A sputtered or ALD film isn't made so, and its structure may differ.", "known_errors": "An initial-state shift can have the wrong sign beside a defect: in our first 450 or so defects, r²SCAN's hole added 0.4 to 1.0 eV at a hydroxyl, and took 0.3 to 1.0 eV from a metal with trapped electrons, 0.2 ± 0.1 from a hydride's metal and 0.1 ± 0.2 from an O beside a vacancy. Beside a charged defect that was alone, with no free carriers, the shifts would be roughly 0.2 eV higher for each positive charge and lower for each negative one, which can be 100% of them, and that isn't added. The few drawn atoms leave the zero of the shifts with a hole unsure by about 0.04 eV, or 8% of a shift of 0.5 eV. In five defects' cells, a cutoff of 600 eV or four k-points moved r²SCAN's shifts by at most 0.01 eV, or 2% of their mean size. Between gases, such shifts were within about 5% of those of PySCF with all electrons, though each metal had only two or three gases. No larger cell was tried, and no second code has repeated a film.", "lab_check": "Against hydroxyls' measured O 1s shifts in eight crystalline hydroxides and oxyhydroxides, r²SCAN's were 14% (0.16 eV) off on average, mostly too small, which passes our bar of 25%. LAK's and HSE06's were 12% off. In amorphous InGaZnO₄, ZnGa₂O₄ and ZnAl₂O₄, seven separations of O 1s from a metal's line, less the same in that metal's own oxide, were 92% (0.23 eV) off in r²SCAN, which misses that bar, though the sources themselves scatter by 0.1 to 0.3 eV. The shifts of metal–metal bonds in GaSe and InSe had the right sign and were 33% too small, but are too few for a test. No shift at a vacancy or a hydride was checked.", "series": "XPS shifts: single H atoms in oxygen vacancies in amorphous In₂O₃", "cell": {"name": "cell 1, site 159", "atoms_with_no_defect": "In72 O108", "side_Å": 13.46, "film's_density_g/cm³": 6.77}, "charge": "−1", "hydrogen_is": "H on metal", "metals_about_the_vacant_site_in_the_perfect_film": "In3", "atoms_within_4_Å_of_the_defect_or_described_below,_by_their_numbers_in_this_cell,_xyz_in_Å": "the vacant site: 1.03 1.54 2.73; H 179: 0.00 0.00 0.00; In 2: 2.31 1.29 3.31; In 59: -1.68 0.48 -0.55; In 16: 0.57 3.31 2.18; In 56: 1.85 0.61 -0.13; In 47: -0.90 0.50 3.52; O 76: -1.90 0.10 1.65; O 109: 1.04 0.87 -2.13; O 161: 3.24 1.39 1.35; O 98: 0.75 0.23 5.09; O 92: 2.33 -1.45 0.24; In 52: -1.37 -2.01 1.42; O 170: 1.34 2.70 -0.11; O 145: 2.87 -0.74 3.64; O 149: -0.05 -1.34 2.92; O 83: -1.55 -0.13 -2.69; O 72: -1.78 2.34 3.98; O 91: 3.24 2.10 4.99; O 85: -2.68 -1.89 -0.26; O 116: -0.08 -2.56 -2.08; O 118: 0.12 4.51 3.93; In 14: 0.31 -0.90 -3.25; O 154: -1.28 3.59 1.30; O 128: -1.71 2.67 -1.35; O 106: 1.93 4.84 1.62; In 10: 0.32 2.98 -2.09; In 12: 1.07 -1.85 4.55; O 136: -0.29 -3.74 0.92; In 39: 3.35 3.57 0.37; O 88: -3.73 0.90 -0.68; In 20: 2.09 1.13 6.51; In 29: -1.01 3.62 5.46", "about_this_form": ["A wider search in r²SCAN has since found a lower form at this site and charge.", "Its H is bonded as at charge +1, and metals nearby trap the two further electrons. Except in Ga-rich films with no In, such forms nearly always lie over their site's form at +1 in HSE06, even with the Fermi level at the conduction edge."], "atoms": [{"line": "O 1s of atom 76", "is": "the most changed O within 4 Å", "neighbours_(and_how_many_O_each_metal_has)": "In at 2.16 Å (5 O), In at 2.19 Å (5 O), In at 2.24 Å (5 O)", "from_the_defect_Å": 2.52, "in_the_perfect_film": "In at 2.02 Å (5 O), In at 2.10 Å (6 O), In at 2.16 Å (5 O)", "moved_from_there_Å": 1.67, "initial-state_shift_in_r²SCAN_eV": -0.85, "of_which_the_change_from_the_perfect_film_eV": -0.74, "shift_with_the_hole_eV": {"r²SCAN": -1.2, "LAK": -1.23, "HSE06": -1.25}}, {"line": "In 3d of atom 59", "is": "the nearest metal to an H on metal", "neighbours": "O at 2.09, 2.23, 2.24, 2.34 and 2.58 Å; H at 1.83 Å; nearest metal In at 3.19 Å", "from_the_defect_Å": 1.83, "in_the_perfect_film": "O at 2.02, 2.07, 2.11, 2.29 and 2.60 Å; nearest metal In at 3.20 Å", "moved_from_there_Å": 0.53, "initial-state_shift_in_r²SCAN_eV": 0.43, "of_which_the_change_from_the_perfect_film_eV": 0.22, "shift_with_the_hole_eV": {"r²SCAN": 0.16, "LAK": 0.17, "HSE06": 0.16}}, {"line": "In 3d of atom 2", "is": "a metal with a share of the trapped electrons", "neighbours": "O at 2.08, 2.13, 2.17 and 2.59 Å; nearest metal In at 2.89 Å", "from_the_defect_Å": 1.43, "in_the_perfect_film": "O at 2.00, 2.05, 2.18, 2.23 and 2.50 Å; nearest metal In at 3.34 Å", "moved_from_there_Å": 0.87, "s_electrons_gained_in_r²SCAN": 0.1, "initial-state_shift_in_r²SCAN_eV": 0.46, "of_which_the_change_from_the_perfect_film_eV": 0.25, "shift_with_the_hole_eV": {"r²SCAN": -0.07, "LAK": -0.1, "HSE06": -0.08}}, {"line": "In 3d of atom 16", "is": "a metal with a share of the trapped electrons", "neighbours": "O at 2.07, 2.12, 2.17 and 2.50 Å; nearest metal In at 2.89 Å", "from_the_defect_Å": 1.9, "in_the_perfect_film": "O at 2.06, 2.09, 2.09, 2.13 and 2.33 Å; nearest metal In at 3.33 Å", "moved_from_there_Å": 0.22, "s_electrons_gained_in_r²SCAN": 0.09, "initial-state_shift_in_r²SCAN_eV": 0.17, "of_which_the_change_from_the_perfect_film_eV": 0.4, "shift_with_the_hole_eV": {"r²SCAN": -0.37, "LAK": -0.42, "HSE06": -0.4}}], "other_atoms_within_4_Å": {"columns": "the atom (and its neighbours), its distance from the defect in Å, its initial-state shift in r²SCAN, and the change in that from the perfect film, in eV", "rows": ["In 56 (5 O and 1 H, was 6 O) 1.96 0.29 0.27", "In 47 (5 O) 2.33 -0.14 0.02", "O 109 (In4) 2.53 0.15 0.05", "O 161 (In4) 2.61 0.11 -0.14", "O 98 (In4, was In3) 2.72 -0.27 0.15", "O 92 (In3) 2.75 -0.09 0.00", "In 52 (5 O) 2.82 -0.36 -0.10", "O 170 (In4) 3.01 -0.35 0.01", "O 145 (In4) 3.07 0.24 0.04", "O 149 (In3) 3.08 -0.64 -0.03", "O 83 (In3) 3.11 -0.41 -0.36", "O 72 (In3) 3.18 -0.06 -0.06", "O 91 (In3) 3.21 -0.10 -0.05", "O 85 (In4) 3.28 -0.40 -0.04", "O 116 (In3) 3.30 -0.49 -0.09", "O 118 (In3) 3.32 -0.27 -0.04", "In 14 (6 O) 3.39 -0.02 0.18", "O 154 (In3) 3.40 -0.19 -0.09", "O 128 (In4) 3.45 0.11 0.07", "O 106 (In4) 3.59 -0.16 -0.08", "In 10 (6 O) 3.66 0.04 0.00", "In 12 (6 O) 3.85 -0.12 0.06", "O 136 (In3) 3.86 -0.13 -0.04", "In 39 (6 O) 3.88 -0.26 -0.10", "O 88 (In4) 3.90 0.30 0.06", "In 20 (6 O) 3.95 -0.08 0.13", "In 29 (5 O) 3.99 -0.05 0.03"]}, "initial-state_shifts_in_r²SCAN_of_the_cell's_107_O": {"mean_change_from_the_perfect_film_of_the_19_within_4_Å_eV": -0.07, "greatest_eV": {"here": 0.74, "at_the_same_sites_in_the_perfect_film": 0.79}, "number_over_+0.8_eV": {"here": 0, "at_the_same_sites_in_the_perfect_film": 0}}, "rough_addition_to_the_shifts_beside_the_defect_if_it_were_alone,_with_no_background_or_free_carriers,_as_a_point_charge_in_the_film's_calculated_static_permittivity_eV": -0.16, "mean_seconds_for_one_hole_on_16_vCPUs,_with_the_last_two_starting_from_r²SCAN's_orbitals": {"the start in PBEsol": 240, "r²SCAN": 365, "LAK": 641, "HSE06": 2419}, "run_times": ["r²SCAN ground state, with core levels and field gradients, in VASP, 2 runs (180 atoms): 620 to 623 s each on 16 vCPUs (AMD EPYC, Intel Xeon).", "single points with a core hole in r²SCAN, then LAK, then HSE06, in VASP, 4 runs (180 atoms): 2,605 to 4,924 s each on 16 vCPUs (AMD EPYC, Intel Xeon).", "LAK ground state, with core levels and field gradients, in VASP (180 atoms): 976 s on 16 vCPUs (AMD EPYC).", "HSE06 ground state, with core levels and field gradients, in VASP (180 atoms): 3,221 s on 16 vCPUs (Intel Xeon)."]}